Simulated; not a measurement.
{"formula": "RbKCdH4", "space_group": "Cmcm", "property": "orbital make-up of the electronic states", "method": {"name": "r²SCAN, with Löwdin's projections of the states", "program": "our DFT code", "known_error": "In our tests on 61 crystals, our DFT code and VASP agreed within 0.05 eV on a centre and 1 point on a share nine times in ten, but another choice of orbitals often changes a share by 10 to 60% of itself, and typically moves a centre by 0.1 eV, or by 0.3 for an early metal's d and 0.7 for a metal's p."}, "notes": ["Our DFT code projects the states on free atoms' orbitals, made orthogonal by Löwdin's method, and our own script averages over energy, so counts and shares are approximate.", "A shell's centre is the mean energy of the middle 80% of its filled states, over all its element's atoms, and its marks are the means around their 10% and 90% points. Its count includes its share of the bonds, so a formally empty shell has one too.", "In our tests against measurement (in arXiv:1505.05245 and arXiv:2007.11150), r²SCAN put the d states of Zn and Cd 1.6 to 3.2 eV too high.", "The shares of the highest filled and the lowest empty state are means over any states that are degenerate with them. Those within 0.3 eV can differ, since a flatter band nearby can outweigh that state.", "These states are calculated without spin–orbit coupling, which would split Rb 4p.", "The remaining notes are on the crystal's structure and ground state.", "The gap in r²SCAN is typically 20 to 30% too narrow, by our tests."], "caution": "Some of these results are doubtful; see the notes after them.", "structure": {"cell": {"a": 6.268, "b": 10.743, "c": 8.481}, "sites": [["Rb", "4c", 0, 0.3118, 0.25], ["K", "4a", 0, 0, 0], ["Cd", "4c", 0, 0.6549, 0.25], ["H", "8f", 0, 0.2444, 0.578], ["H", "8g", 0.2379, 0.5545, 0.25]], "relaxed_in": "r²SCAN", "starting_structure": "a calculated one from the Alexandria database"}, "values": {"filled_shells": {"Rb 4p": {"electrons_per_atom": 6.0, "centre_eV": -10.42, "lower_mark_eV": -10.5, "upper_mark_eV": -10.4}, "K 3p": {"electrons_per_atom": 6.0, "centre_eV": -13.14, "lower_mark_eV": -13.2, "upper_mark_eV": -13.1}, "Cd 4d": {"electrons_per_atom": 10.0, "centre_eV": -6.97, "lower_mark_eV": -7.2, "upper_mark_eV": -6.4}, "H 1s": {"electrons_per_atom": 1.6, "centre_eV": -1.39, "lower_mark_eV": -4.8, "upper_mark_eV": -0.5}}, "shares_within_0.3_eV_of_the_valence_band_top_percent": {"H 1s": 87, "Cd 4d": 5, "the rest": 7}, "shares_within_0.3_eV_of_the_conduction_band_bottom_percent": {"H 1s": 5, "the rest": 95}, "shares_of_the_highest_filled_state_percent": {"H 1s": 89, "Cd 4d": 5, "the rest": 6}, "shares_of_the_lowest_empty_state_percent": {"H 1s": 3, "Cd 4d": 1, "the rest": 97}}, "ground_state": {"method": "r²SCAN", "program": "our DFT code", "energy_above_hull_meV_per_atom": 17, "magnetic_order": "none"}, "notes_on_the_results": {"notes": ["Energies are from the valence-band top, and states are counted down to −12 eV, or −17 for Rb 4p, K 3p and Cd 4d. A shell may have gaps between its marks, so its centre is a mean and needn't be a level. Weight in a distant band can pull a mark far out, and the centre too.", "The highest energy at which Rb 4p holds most of the states is −10.36 eV, and the next band begins 3.15 eV above that. The highest energy at which K 3p holds most of the states is −13.06 eV, and the next band begins 2.55 eV above that.", "The rest of the states lies in shells that aren't named, such as most elements' outer s, or in no orbital, as between the atoms. At the conduction-band bottom it is so large that the named shells are a poor description. Most metals' empty p shells aren't projected on, so their neighbours' counts and shares take in part of that weight."]}, "run_times": {"this_property": ["Our DFT code, r²SCAN single point with density of states (14 atoms, 75 k-points, 700-point k-mesh for the density of states): 15 s on 16 vCPUs (Intel Xeon)."]}}